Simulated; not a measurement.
{"formula": "Ga0.969B0.031N", "space_group": "F-43m", "property": "random alloy", "of": {"alloy": "Ga1-xBxN", "x": 0.031}, "method": {"name": "r²SCAN on a special quasirandom cell of 130 atoms, at 0 K and without the entropy of mixing; the gap is HSE06's without spin–orbit coupling, self-consistent on one k-point, plus what a dense mesh adds in the end members, and with degenerate band edges averaged", "program": "The DFT code, and icet 4.0 for the arrangement", "known_error": "In our tests on 14 alloys of tetrahedral semiconductors, the gap (with spin–orbit coupling, where that was calculated) was on average 0.2 eV narrower than the measured one (mostly at low temperature)."}, "notes": ["In our tests two codes' mixing energies differed by up to 1.3 meV per atom, which here would be 0.09 eV in the interaction parameter.", "The cell holds only 2 B atoms, so it is a rough stand-in for a random alloy, above all for the bowing.", "The distances are means over each shared site's 4 nearest atoms.", "The formation energy is relative to α-Ga, α-rhombohedral B and N₂ molecules."], "values": {"band_gap_eV": 3.1, "band_gap_with_spin_orbit_eV": 3.1, "gap_type": "direct", "valence_top_at": "Γ", "conduction_bottom_at": "Γ", "end_members_gaps_in_this_structure_eV": {"GaN": 3.0, "BN": 5.79}, "mixing_energy_meV_per_atom": 27.6, "interaction_parameter_eV_per_shared_site": 1.849, "formation_energy_eV_per_atom": -0.64, "density_g_per_cm3": 6.09, "volume_Å3_per_atom": 11.17, "volume_above_vegards_law_percent": 0.0, "mean_nearest_neighbour_distances_Å": {"Ga–N": 1.95, "B–N": 1.66}}, "structure": {"cell": {"a": 4.471}, "sites": [[{"Ga": 0.969, "B": 0.031}, "4a", 0, 0, 0], ["N", "4c", 0.25, 0.25, 0.25]], "relaxed_in": "r²SCAN", "starting_structure": "one between the relaxed GaN and BN, both begun in the structure of GaN, which is a calculated one from the Open Quantum Materials Database"}, "ground_state": {"method": "r²SCAN", "program": "dft", "energy_above_hull_meV_per_atom": 36}, "notes_on_the_results": {"notes": ["The bowing is of the gap at Γ, which is 3.00 eV in GaN and 10.59 in BN.", "Among measured and predicted phases the hull is of GaN (P6_3mc) and BN (P6_3/mmc), and lies 8 meV per atom below the end members in this structure, from which the mixing energy is taken.", "The structure is the supercell's average, in GaN's symmetry, and the atoms lie up to 0.29 Å from its sites. A learned potential took the relaxation's first steps, and DFT finished it."]}, "run_times": {"this_property": ["r²SCAN single point, 3 runs (2 atoms): from 3 s (7×7×7 k-mesh, spin-polarised) to 7 s (520 k-points) on 4 vCPUs, summing to 13 s.", "r²SCAN relaxation (2 atoms, 7×7×7 k-mesh, 2 steps): 4 s on 4 vCPUs (Intel Xeon Platinum 8488C).", "r²SCAN single point with band energies, 2 runs (2 atoms, 7×7×7 k-mesh): 3 s (bands at 96 k-points) and 3 s (bands at 2 k-points) on 4 vCPUs (AMD EPYC 9R45).", "The learned potential PET-MAD, first guess at the structure, which DFT may not use (2 atoms): 16 s on 4 vCPUs (AMD EPYC).", "r²SCAN single point, 3 runs (2 atoms): from 4 s (9×9×9 k-mesh, spin-polarised) to 6 s (520 k-points) on 4 vCPUs (Intel Xeon), summing to 14 s.", "r²SCAN relaxation (2 atoms, 9×9×9 k-mesh, 5 steps): 4 s on 4 vCPUs (Intel Xeon).", "r²SCAN relaxation (130 atoms, 2×2×2 k-mesh, 4 steps): 71 s on 16 vCPUs (Intel Xeon).", "r²SCAN single point with band energies, 4 runs (2 atoms): from 5 s (9×9×9 k-mesh, bands at 5 k-points) to 6 s (9×9×9 k-mesh, bands at 146 k-points) on 4 vCPUs (Intel Xeon), summing to 21 s.", "r²SCAN single point with band energies (130 atoms, 1 k-point, bands at 1 k-point): 50 s on 16 vCPUs (Intel Xeon).", "The learned potential PET-MAD, relaxations of the shaken end members, with the choice of their supercell (130 atoms): 42 s on 4 vCPUs (Intel Xeon).", "HSE06 single point with band energies, 4 runs (2 atoms, bands at 2 k-points): from 5 s (65 k-points) to 9 s (432 k-points) on 16 vCPUs, summing to 27 s.", "icet and the learned potential PET-MAD, search for a special quasirandom structure, and its relaxation to start DFT from (130 atoms): 62 s on 4 vCPUs (AMD EPYC).", "r²SCAN+SOC single point with band energies, 2 runs (2 atoms, 65 k-points, bands at 2 k-points): 5 to 8 s each on 4 vCPUs (Intel Xeon).", "HSE06 single point with unfolded bands (130 atoms, 1 k-point, bands at 1 k-point): 28 min on 16 vCPUs (Intel Xeon).", "Together these used 8.3 vCPU-hours.", "Its runs, timed or not, include those on its pure end members."]}}